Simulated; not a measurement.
{"formula": "MgNi2O4", "space_group": "P-1", "property": "effective masses", "method": {"name": "r²SCAN+U without spin–orbit coupling or phonons, as the bare bands' conductivity masses, averaged over each edge's carriers at 300 K", "program": "The DFT code and BoltzTraP2 26.3.1"}, "notes": ["A carrier's mass is the harmonic mean over directions.", "The distance to the next band is the least at one k-point, among the states within 0.1 eV of the edge.", "The moments are held in their order, which a real crystal may have lost at 300 K. Another order, even of nearly the same energy, can halve or double a heavy mass.", "These masses can depend strongly on the U, and with the same U two codes differed by a quarter in one of our tests. Real carriers in such a crystal may hop as small polarons, which are left out.", "The remaining notes are on the crystal's structure and ground state.", "In our tests on oxides of divalent Mn or Ni, the gap in r²SCAN with a U was mostly too narrow, by up to 1.8 eV.", "r²SCAN+U can choose the wrong magnetic order, or give one to a crystal that really has none."], "caution": "Some of these results are doubtful; see the notes after them.", "structure": {"cell": {"a": 2.941, "b": 6.785, "c": 7.42, "alpha": 71.87, "beta": 88.53, "gamma": 78.7}, "sites": [["Mg", "2i", 0.1931, 0.0945, 0.1402], ["Ni", "2i", 0.0814, 0.3646, 0.7718], ["Ni", "2i", 0.3632, 0.8069, 0.5485], ["O", "2i", 0.0473, 0.3227, 0.2795], ["O", "2i", 0.2623, 0.0378, 0.6449], ["O", "2i", 0.343, 0.8026, 0.0597], ["O", "2i", 0.4414, 0.5995, 0.4271]], "relaxed_in": "r²SCAN+U (U = 2.4 eV on Ni)", "starting_structure": "a calculated one from the Alexandria database"}, "values": {"electron_mass_mₑ": 4.5, "electron_masses_by_direction_mₑ": {"at 10° from b": 2.0, "at 35° from [11−1]": 7.2, "at 30° from [101]": 45}, "electron_density_of_states_mass_mₑ": 6.1, "effective_density_of_conduction_states_at_300_K_per_cm3": 3.8e+20, "distance_to_the_next_conduction_band_of_its_spin_eV": 0.33, "hole_mass_mₑ": 2.8, "hole_masses_by_direction_mₑ": {"at 15° from a": 1.6, "at 18° from [1−11]": 3.0, "at 10° from [011]": 11}, "hole_density_of_states_mass_mₑ": 3.2, "effective_density_of_valence_states_at_300_K_per_cm3": 1.5e+20, "distance_to_the_next_valence_band_of_its_spin_eV": 0.06}, "ground_state": {"method": "r²SCAN+U", "program": "dft", "energy_above_hull_meV_per_atom": 125, "magnetic_order": "antiferromagnetic"}, "notes_on_the_results": {"notes": ["The gap of these bands, 0.63 eV, is well under HSE06's, 2.03, but HSE06 can overstate the gaps of such compounds, so either may be the nearer.", "The magnetic cell is twice as large as the crystal's primitive cell. That folds the bands, so the next band can be the same one, brought from another wavevector.", "The remaining notes are on the crystal's structure and ground state.", "Another structure of this formula, one from our own calculations in space group Imma, lies 121 meV per atom below the crystal."], "on_the_method": {"known_error": "We have no test on magnets or on bands as narrow as its electrons', whose masses depend strongly on the functional and the U, and whose real carriers often hop as small polarons."}}, "run_times": {"this_property": ["r²SCAN+U single point with band energies, 5 runs (28 atoms, 160 k-points, spin-polarised): from 54 s (bands at 101 k-points) to 1.9 min (bands at 320 k-points) on 16 vCPUs (AMD EPYC), summing to 7.1 min.", "BoltzTraP2, band interpolation and Boltzmann transport (28 atoms, 10 bands, 452 irreducible k-points): 9 s on 4 vCPUs (AMD EPYC).", "Together these used 1.9 vCPU-hours."]}}